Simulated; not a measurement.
{"formula": "Cu3AsO4", "space_group": "P-43m", "property": "relaxed structure and formation energy", "method": {"name": "r²SCAN", "program": "dft", "known_error": "On oxides and halides in our tests, it missed measured formation enthalpies by 0.07 eV per atom and volumes by 1% on average. Its competing phases and elements may have used any of our builds. Put on one zero, their energies agreed within 0.13 meV per atom in nine of ten, but about one magnetic run in fifty ended in another state."}, "notes": ["A learned potential took the relaxation's first steps, and DFT finished it. No distortion of lower symmetry was looked for, except any that an order of spins or orbitals brings, so the crystal may be unstable against one.", "The hull is built from a list of measured and predicted phases of these elements, in the same method. Most of those were relaxed by a learned potential and then loosely by DFT, which in a few left the potential's cell as it was.", "In our tests the cohesive energies of 22 transition metals missed by 0.4 eV per atom on average, and a compound carries its elements' errors in proportion.", "The states at the Fermi level are averaged over about 0.1 eV.", "The formation energy is relative to fcc Cu, black As (not its usual form) and O₂ molecules.", "r²SCAN binds monovalent Cu in oxides too weakly against divalent Cu and the metal, by about 0.1 eV for each Cu atom in our test against measurement. So it makes Cu₂O unstable against CuO and Cu, though the real one is stable.", "r²SCAN puts Cu's and Ag's filled d levels too high, so such a compound's gap is typically 0.8 to 1.5 eV too narrow, and can close."], "structure": {"cell": {"a": 4.577}, "sites": [["Cu", "3c", 0, 0.5, 0.5], ["As", "1a", 0, 0, 0], ["O", "4e", 0.2167, 0.2167, 0.2167]], "relaxed_in": "r²SCAN", "before_relaxation": {"source": "a calculated one from the Open Quantum Materials Database", "space_group": "P-43m", "cell": {"a": 4.584}, "sites": [["Cu", "3c", 0, 0.5, 0.5], ["As", "1a", 0, 0, 0], ["O", "4e", 0.2199, 0.2199, 0.2199]]}}, "values": {"formation_energy_eV_per_atom": -0.718, "energy_above_hull_meV_per_atom": 161, "cohesive_energy_eV_per_atom": 3.96, "band_gap_eV": 0.0, "states_at_fermi_level_per_eV_per_atom": 0.27, "unenhanced_sommerfeld_coefficient_mJ_per_K2_per_mol_of_atoms": 0.64, "density_g_per_cm3": 5.71, "volume_Å3_per_atom": 11.99, "magnetic_order": "none", "dimensions_of_bonding": 3, "is_polar": false, "nearest_neighbours_Å": {"As–O": 1.72, "Cu–O": 2.08}, "neighbours": {"Cu": "4 O at 2.08 Å [CuO₄ tetrahedron, angles 103 to 123°]", "As": "4 O at 1.72 Å [AsO₄ tetrahedron]", "O": "1 As at 1.72 Å and 3 Cu at 2.08 Å"}, "shortest_distances_of_other_pairs_Å": {"Cu–Cu": 3.24}, "lowest_mixture_of_other_formulas": [{"formula": "CuO", "space_group": "C2/c", "share_of_atoms": 0.5, "formation_energy_eV_per_atom": -0.771, "structure_is_from": "the Materials Project"}, {"formula": "CuAs2O4", "space_group": "P4_2/mbc", "share_of_atoms": 0.438, "formation_energy_eV_per_atom": -1.13, "structure_is_from": "the Materials Project"}, {"formula": "Cu", "share_of_atoms": 0.062}], "energy_above_that_mixture_meV_per_atom": 161}, "notes_on_the_results": {"notes": ["Through its 4 O, Cu shares corners with 8 Cu (Cu–O–Cu 102°) and 4 As. Through its 4 O, As shares corners with 12 Cu.", "Another structure of this formula, one built by analogy with a form of Ag₃AsO₄, in space group P-43n, lies 7 meV per atom above the crystal.", "No lower state came from starting with parallel or opposed spins.", "It has no gap, as the valence and conduction bands overlap, by at least 0.46 eV."]}, "run_times": {"relaxation_and_ground_state": ["The learned potential PET-MAD, first guess at the structure, which DFT may not use (8 atoms): 13 s on 4 vCPUs (AMD EPYC).", "r²SCAN single point, 9 runs: from 5 s (8 atoms, 256 k-points, light settings) to 23 s (16 atoms, 128 k-points, spin-polarised, light settings) on 4 vCPUs (AMD EPYC), summing to 1.9 min.", "r²SCAN relaxation (8 atoms, 500 k-points, 4 steps): 12 s on 4 vCPUs (AMD EPYC).", "r²SCAN single point with band energies, 2 runs (8 atoms, 500 k-points): 8 s (bands at 6 k-points) and 18 s (bands at 91 k-points) on 4 vCPUs (AMD EPYC).", "r²SCAN single point with band energies (8 atoms, 500 k-points, bands at 288 k-points): 8 s on 16 vCPUs (AMD EPYC).", "Together these used 13 vCPU-minutes."]}}